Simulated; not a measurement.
{"formula": "Na5Hf2F13", "space_group": "C2/m", "property": "Bader charges", "method": {"name": "r²SCAN, with Bader's analysis of the density", "program": "our DFT code", "known_error": "In our tests on over 100 crystals, our DFT code's and VASP's mean charges of an element differed by 0.01 e in the median, and by about 0.3 e at most, in perchlorates, where our DFT code's match a calculation with all the electrons."}, "notes": ["A Bader charge is not an oxidation state: in a salt it's usually smaller, and in an alloy it also counts how the atoms share the space.", "Our own script averages the atoms' charges, and gives any maximum of the density on a bond between two like atoms of a non-metal or metalloid to those atoms.", "The values leave out spin–orbit coupling.", "The remaining notes are on the crystal's structure and ground state.", "The gap of a halide in r²SCAN is typically 25 to 35% too narrow, by our tests."], "structure": {"cell": {"a": 11.526, "b": 5.476, "c": 8.376, "beta": 97.25}, "sites": [["Na", "2a", 0, 0, 0], ["Na", "4i", 0.164, 0, 0.4278], ["Na", "4i", 0.2777, 0, 0.8456], ["Hf", "4i", 0.4268, 0, 0.2558], ["F", "2d", 0, 0.5, 0.5], ["F", "8j", 0.0619, 0.2618, 0.2498], ["F", "8j", 0.1337, 0.2741, 0.9303], ["F", "8j", 0.1814, 0.2624, 0.6429]], "relaxed_in": "r²SCAN", "starting_structure": "a measured one from the Crystallography Open Database"}, "values": {"mean_charges_e": {"Na": 0.91, "Hf": 2.91, "F": -0.8}, "mean_basin_volumes_Å3": {"Na": 8.2, "Hf": 9.6, "F": 15.2}}, "ground_state": {"method": "r²SCAN", "program": "our DFT code", "energy_above_hull_meV_per_atom": 0, "magnetic_order": "none"}, "run_times": {"this_property": ["Our DFT code, r²SCAN single point with Bader charges (20 atoms, 180 k-points): 12 s on 16 vCPUs (AMD EPYC)."]}}